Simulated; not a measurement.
{"title": "Ga(CH₃)₃(g) → Ga(CH₃)₂* + CH₃*, at two bonded surface atoms (bare Ga and bare As) on Al₀.₅Ga₀.₅As(110)", "sort": "dissociative adsorption", "process": "epitaxy on Al₀.₅Ga₀.₅As from the vapour, or its doping, pretreatment or contamination", "equation": "Ga(CH₃)₃(g) → Ga(CH₃)₂* + CH₃*", "surface": "Al₀.₅Ga₀.₅As(110): unreconstructed, and the face of cleavage rather than the usual one of growth. It is clean. The site is two bonded surface atoms (Ga and As), which are bare. In the equation, * marks a group on the surface.", "molecules": ["trimethylgallium"], "series": [{"series": "dissociative adsorption, as the crystal changes (reaction: Ga(CH₃)₃(g) → Ga(CH₃)₂* + CH₃*; face: (110); cover of the other sites: none; site: two bonded surface atoms)", "what_changes": "the crystal", "here": "Al₀.₅Ga₀.₅As, at two bonded surface atoms (bare Ga and bare As)"}, {"series": "dissociative adsorption, as the reaction changes (crystal: Al₀.₅Ga₀.₅As; face: (110); cover of the other sites: none; at two bonded surface atoms (bare Ga and bare As))", "what_changes": "the reaction", "here": "Ga(CH₃)₃(g) → Ga(CH₃)₂* + CH₃*"}], "method": {"slab": "The slab has 5 atomic layers, and was built at the weighted mean of the r²SCAN+rVV10 lattice constants of GaAs and AlAs. Its atoms are in one fixed random arrangement, apart from the site's, and other arrangements would give other values. Its lowest layer is held, as is the underside's ending of H. The top's reconstruction and cover were chosen, and weren't tested against others. For this record DFT relaxed all but the 24 held atoms of the slab's 72 (Al₁₄Ga₁₆As₃₀H₁₂), in a periodic cell of 12.00 by 11.31 Å at 90° (1.36 nm²) that is 27.5 Å high.", "dft": "Plane-wave PAW DFT in our DFT code, with a cutoff of 510 eV (around which the plane waves fade out), a 2×2 mesh of k-points shifted from Γ by 0.5 and 0.5 of a step, Gaussian smearing of 0.02 eV and a dipole correction. Each gas is one molecule in a box, at the same cutoff. Structures were converged on r²SCAN+rVV10's own forces, to 0.03 eV/Å unless a doubt says otherwise, by our optimiser, in which a learned potential only chooses the next point. Each energy is then a single point with a search for lower electronic states, magnetic ones included. The values in HSE06-D3(BJ), rev-vdW-DF2, RPBE and ωB97M-V are such single points on r²SCAN+rVV10's structures, and not those methods' own minima or saddles. RPBE has no dispersion term, so can put a state that dispersion binds, as it does a large adsorbed molecule, far too high.", "search": "Paths were searched with the potential PET-MAD (PET-MAD-S 1.6, learned from r²SCAN without spin), with D3(BJ) added. From 2 choices of reacting atoms it relaxed 99 poses with the bonds half made, tried to climb from 16 of them to saddles, and drove the bonds from 10 other starts, and found 7 paths, repeats included. The choices were of these sorts: Ga(CH₃)₂ goes to the Ga atom and CH₃ to the As atom; Ga(CH₃)₂ goes to the As atom and CH₃ to the Ga atom. 2 of the lowest paths were then tried in DFT. The record gives one that runs downhill from the gas if there is one, and otherwise the lowest, preferring those without side reactions. A lower path, or another reaction altogether, may exist. Any barrier between the gas and the path's start wasn't searched for in DFT.", "zero_point_terms": "They are harmonic, from the vibrations of 19 atoms at and around the reacting bonds, with all the others held. Each is for r²SCAN+rVV10's own states, and needn't suit a method whose value is between others.", "warnings": "The optimiser's points go through the program's interface for dynamics, which can warn of a trajectory's energy whenever the search jumps to an unrelated structure. A real change of electronic state at a given structure shows against its single point, and is then listed as a doubt."}, "known_errors": ["This sort of step missed our check against measurements. Against 3 measured activation energies of hydrides' and HCl's sticking on Si(001) and Ge(001), with zero-point terms added and the lowest of our mechanisms for each, r²SCAN+rVV10 was off by 0.33 eV on average (98% of their mean size), and too low in each. On the same structures the error was 0.26 eV (77%) in HSE06-D3(BJ), 0.21 eV (62%) in rev-vdW-DF2, 0.19 eV (57%) in RPBE. An apparent activation energy of sticking is only a rough measure of the saddle's energy from the gas.", "In 94 random steps of this kind, a second search with two to four times the tries found a path more than 0.1 eV lower, or one with no barrier, in 6, where barriers averaged 1.0 eV. Six slower ones hadn't ended, and neither search can find a mechanism that wasn't among its routes.", "On our structures, mostly of non-metals, VASP's single points repeated 133 of r²SCAN+rVV10's barriers to 0.008 eV on average (1% of their mean size), and 159 reaction energies to 0.012 eV (1%). A finer k-mesh moved such values by under 0.01 eV on average (under 1%), and by 0.17 eV at most.", "Energies are electronic ones, extrapolated to no smearing, with no zero-point, thermal or entropy terms and no spin–orbit coupling. They hold for this slab and coverage, and the slab's size wasn't varied for this case."], "doubts": ["Some of these results are doubtful; see the notes after them."], "reacting_bonds": {"site_and_mechanism": "Ga(CH₃)₂ goes to the As atom and CH₃ to the Ga atom", "bonds_to_form": ["Ga73–As2", "C74–Ga5"], "bonds_to_break": ["Ga73–C74"]}, "outcome": "No barrier was found along this path. DFT followed it downhill to the reacted state. It starts 0.29 eV below the reactants apart, with the gas's nearest atom 3.4 Å from one of the surface's.", "values": [{"quantity": "barrier from the path's start to its end", "definition": "No saddle was found, in r²SCAN+rVV10. The other methods didn't test that.", "eV": {"r²SCAN+rVV10": 0.0}}, {"quantity": "reaction energy", "definition": "The energy of the path's end less that of the reactants apart. It's negative where the step releases energy. The product is the minimum in which this path ends, and may not be the lowest.", "eV": {"r²SCAN+rVV10": -1.4, "HSE06-D3(BJ)": -1.63, "rev-vdW-DF2": -1.15, "RPBE": -0.1, "ωB97M-V": -1.48}, "agreement": "The slab's 4 methods with dispersion agree on the sign, and span 0.48 eV, or 34% of r²SCAN+rVV10's value. RPBE, without dispersion, has the same sign as r²SCAN+rVV10.", "zero_point_term_to_add_eV": {"r²SCAN+rVV10": 0.06}}], "states": {"about": "All of these are r²SCAN+rVV10's, unless a key names another method. An atom's number is its place in the cell, and a bonded neighbour is any atom within about 1.3 times the sum of the covalent radii, which at a saddle can be a mere contact. Energies count from the surface before the step, with any arriving gas far away. A slab's gap and edges are those of the whole thin slab at its k-points, surface states and underside included, so they aren't the material's own. Those points omit Γ, so they can overstate even the slab's gap, and serve only to compare states. Where a molecule has no bound empty level, its LUMO is a state of its box. The dipole is the whole cell's, and is positive where its positive end is on top.", "in_order": [{"state": "the surface before the step", "is": "a minimum", "bonded_neighbours_Å": {"As2": "Ga5 2.42, Ga4 2.42, Ga14 2.47", "Ga5": "As17 2.41, As2 2.42, As3 2.42"}, "bader_charges_e": {"As2": -0.63, "Ga5": 0.68}, "gap_eV": {"r²SCAN+rVV10": 1.78, "HSE06-D3(BJ)": 2.15}, "band_edges_from_the_vacuum_eV": {"r²SCAN+rVV10": {"highest_filled": -5.65, "lowest_empty": -3.87}, "HSE06-D3(BJ)": {"highest_filled": -5.83, "lowest_empty": -3.68}}, "dipole_e_Å": -0.04}, {"state": "the arriving gas", "is": "a molecule of GaC₃H₉", "lengths_Å": {"Ga73–C74": 1.96}, "bonded_neighbours_Å": {"Ga73": "C78 1.96, C74 1.96, C82 1.96", "C74": "H76 1.09, H77 1.09, H75 1.09, Ga73 1.96"}, "bader_charges_e": {"Ga73": 1.31, "C74": -0.41}, "homo_lumo_gap_eV": {"r²SCAN+rVV10": 5.45, "HSE06-D3(BJ)": 6.18}}, {"state": "the path's start", "is": "no minimum, but the point from which DFT's free relaxation began, as the potential's search placed it", "energy_eV": -0.29, "lengths_Å": {"Ga73–As2": 4.26, "C74–Ga5": 4.08, "Ga73–C74": 1.96}}, {"state": "the path's end", "is": "a minimum", "energy_eV": -1.4, "lengths_Å": {"Ga73–As2": 2.42, "C74–Ga5": 1.97, "Ga73–C74": 4.78}, "bonded_neighbours_Å": {"As2": "Ga73 2.42, Ga4 2.42, Ga14 2.47, Ga5 2.56", "Ga5": "C74 1.97, As3 2.46, As17 2.47, As2 2.56", "Ga73": "C78 1.96, C82 1.96, As2 2.42", "C74": "H75 1.09, H77 1.09, H76 1.09, Ga5 1.97"}, "bader_charges_e": {"As2": -0.81, "Ga5": 0.95, "Ga73": 1.14, "C74": -0.39, "sum over the atoms from the gas": -0.06}, "gap_eV": {"r²SCAN+rVV10": 1.86, "HSE06-D3(BJ)": 2.23}, "dipole_e_Å": 0.27}]}, "structures": {"about": "Positions in Å of the reacting groups and the atoms that hold them, with the vacuum along +z. The slab is periodic in its plane, so two bonded atoms may be printed a cell apart. The minima and saddles are r²SCAN+rVV10's.", "the path's start": "As2 4.00 1.18 15.53; As3 8.01 1.19 15.52; Ga4 2.01 2.37 14.87; Ga5 6.00 2.37 14.87; Ga14 4.00 -0.05 13.38; As17 6.01 4.19 13.28; Ga73 4.25 2.94 19.40; C74 5.87 3.79 18.69; H75 6.15 4.59 19.39; H76 6.72 3.10 18.64; H77 5.72 4.26 17.72; C78 4.41 1.54 20.76; H79 4.51 2.02 21.74; H80 3.54 0.89 20.81; H81 5.30 0.92 20.62; C82 2.47 3.62 18.91; H83 1.73 2.82 18.85; H84 2.14 4.29 19.71; H85 2.48 4.19 17.99", "the path's end": "As2 4.04 1.33 15.25; As3 8.02 1.16 15.51; Ga4 1.88 2.36 14.82; Ga5 6.16 2.75 15.40; Ga14 4.01 -0.09 13.23; As17 6.02 4.13 13.35; Ga73 3.91 -0.57 16.75; C74 5.94 3.75 17.08; H75 5.01 4.32 17.08; H76 5.92 3.04 17.91; H77 6.77 4.43 17.22; C78 5.62 -1.22 17.43; H79 5.93 -0.57 18.26; H80 5.54 -2.24 17.81; H81 6.42 -1.15 16.69; C82 2.19 -1.30 17.34; H83 1.41 -1.28 16.57; H84 2.31 -2.31 17.74; H85 1.81 -0.66 18.14"}, "notes_on_the_results": {"doubts": ["Off the path, the search met a minimum at -1.47 eV in r²SCAN+rVV10, in which bonds have already changed (Ga73–C74 parted). So there may be an easier way, and no value counts from it."]}, "run_times": ["relaxations with the learned potential PET-MAD and D3(BJ) (72 atoms): 28 s on 8 vCPUs (Intel Xeon).", "search for the step's paths with the learned potential PET-MAD and D3(BJ) (85 atoms): 2,973 s on 16 vCPUs (AMD EPYC).", "r²SCAN+rVV10 relaxation in our DFT code, with the learned potential PET-MAD choosing the steps, 3 runs (72 to 85 atoms): 71 to 568 s each on 16 vCPUs (AMD EPYC, Intel Xeon).", "r²SCAN+rVV10 single point in our DFT code, with a search for lower electronic states, 5 runs (72 to 85 atoms): 122 to 319 s each on 16 vCPUs (AMD EPYC, Intel Xeon, Intel Xeon 6975P-C).", "r²SCAN+rVV10 relaxation of a molecule in our DFT code, with the learned potential PET-MAD choosing the steps (13 atoms): 19 s on 8 vCPUs (AMD EPYC).", "r²SCAN+rVV10 single point of a molecule in our DFT code, with a search for lower electronic states (13 atoms): 30 s on 8 vCPUs (AMD EPYC).", "r²SCAN+rVV10 search for saddles and their ends in our DFT code, with the learned potential PET-MAD choosing the steps (85 atoms): 2,321 s on 16 vCPUs (AMD EPYC).", "rev-vdW-DF2 single point of a molecule in our DFT code, with a search for lower electronic states (13 atoms): 15 s on 8 vCPUs (AMD EPYC).", "RPBE single point of a molecule in our DFT code, with a search for lower electronic states (13 atoms): 14 s on 8 vCPUs (AMD EPYC).", "HSE06-D3(BJ) single point of a molecule in our DFT code, with a search for lower electronic states (13 atoms): 25 s on 8 vCPUs (AMD EPYC).", "ωB97M-V single point of a molecule in our DFT code, with a search for lower electronic states (13 atoms): 55 s on 8 vCPUs (AMD EPYC).", "rev-vdW-DF2 single point in our DFT code, with a search for lower electronic states (72 atoms): 171 s on 16 vCPUs (Intel Xeon).", "RPBE single point in our DFT code, with a search for lower electronic states (72 atoms): 208 s on 16 vCPUs (Intel Xeon).", "HSE06-D3(BJ) single point in our DFT code, with a search for lower electronic states (72 atoms): 1,244 s on 16 vCPUs (Intel Xeon).", "ωB97M-V single point in our DFT code, with a search for lower electronic states (72 atoms): 2,378 s on 16 vCPUs (AMD EPYC).", "rev-vdW-DF2 single points on 2 structures in our DFT code, with a search for lower electronic states (85 atoms): 1,327 s on 16 vCPUs (Intel Xeon).", "RPBE single points on 2 structures in our DFT code, with a search for lower electronic states (85 atoms): 236 s on 16 vCPUs (AMD EPYC).", "HSE06-D3(BJ) single points on 2 structures in our DFT code, with a search for lower electronic states (85 atoms): 3,379 s on 16 vCPUs (Intel Xeon).", "ωB97M-V single points on 2 structures in our DFT code, with a search for lower electronic states (85 atoms): 120 s on one H100.", "r²SCAN+rVV10 force constants by finite differences in our DFT code, 3 runs (72 to 85 atoms): 561 to 5,451 s each on 16 vCPUs (AMD EPYC, Intel Xeon).", "r²SCAN+rVV10 force constants by finite differences in our DFT code (13 atoms): 217 s on 8 vCPUs (AMD EPYC)."]}